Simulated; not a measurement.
{"formula": "MgGeO3", "space_group": "Cmcm", "property": "point defect", "of": {"defect": "Li on Mg's site"}, "method": {"name": "DD-RSH-CAM supercell at one k-point, with the atoms held where r²SCAN left them after a search in PBEsol, and corrected for its size", "program": "VASP 6.6.1, with our DFT code for the band gap and the permittivities, and pydefect 0.10.1 for the correction", "known_error": "Four deep acceptors' levels were 0.4 to 1.2 eV deeper than measured."}, "notes": ["Charges from +1 to −1 were calculated, in a supercell of 120 atoms whose images lie 10.9 Å apart. There, at one mean-value k-point, away from Γ, VASP relaxed nine defect structures with PBEsol, and then, with r²SCAN, the best at each charge that the defect held. A relaxation stops, often at its first step in the second functional, once it is predicted to gain under 4 meV more in the first or 8 meV in the second, and that gain is counted. One that runs out of steps may have up to 50 meV left. The size correction (after Kumagai and Oba) uses a static permittivity of 11 to 36 by axis.", "This Li has no valence electron left to give once the defect's charge is −1, so at +1 the further holes are on the host's atoms. Only the nearest neighbours are listed, so longer bonds may be left out.", "The remaining notes are on the crystal's structure and ground state.", "The gap in r²SCAN is typically 20 to 30% too narrow, by our tests."], "caution": "Some of these results are doubtful; see the notes after them.", "values": {"host_band_gap_eV": 6.25, "stable_charges": [1, 0, -1], "further_charges_may_be_stable": true, "transition_levels": [{"charges": "+1/0", "above_valence_band_eV": 1.04, "below_conduction_band_eV": 5.21}, {"charges": "0/-1", "above_valence_band_eV": 1.92, "below_conduction_band_eV": 4.32}]}, "structure": {"cell": {"a": 2.809, "b": 9.342, "c": 6.931}, "sites": [["Mg", "4c", 0, 0.26, 0.25], ["Ge", "4a", 0, 0, 0], ["O", "4c", 0, 0.9169, 0.25], ["O", "8f", 0, 0.3691, 0.5599]], "relaxed_in": "r²SCAN", "starting_structure": "a calculated one from the Materials Project"}, "ground_state": {"method": "r²SCAN", "program": "our DFT code", "energy_above_hull_meV_per_atom": 140, "magnetic_order": "none"}, "notes_on_the_results": {"notes": ["VASP then ran DD-RSH-CAM on three of the defect's structures and on the perfect cell, with the atoms held. Those are the states that were stable in r²SCAN or might become so, and the hybrid hasn't tested any other charge. The valence-band top is the perfect cell's highest level, moved by r²SCAN's step from its k-point to the true top, and the gap of 6.2 eV is DD-RSH-CAM's by our DFT code. DD-RSH-CAM's share of exact exchange falls from 100% at short range to 27% at long range, which is the inverse of the crystal's electronic permittivity, and is half way between at 0.3 Å.", "As the Fermi level rises through the gap, the defect's charge goes from +1 to 0, then −1. (+1/0) lies 1.04 eV above the valence-band top and 5.21 eV below the conduction-band bottom. (0/−1) lies 1.92 eV above the valence-band top and 4.32 eV below the conduction-band bottom.", "Counting from the valence-band top, the study from r²SCAN's energies, in HSE06's gap of 4.7 eV, has (0/−1) at 1.34 eV. That puts (0/−1) 3.39 eV below HSE06's conduction-band bottom. That study's energy at a charge of 0 isn't plain r²SCAN's, whose self-interaction tends to spread a carrier. The trapped hole's energy is taken from its orbital, as calculated in the same structure without that carrier.", "At a charge of −1, it has 8 O at 1.94 to 2.42 Å, where Mg had 8 O at 2.03 to 2.38 Å. At a charge of 0, with one unpaired electron and 88% of the atoms' spin on two O, it has 5 O at 1.98 to 2.18 Å, where Mg had 8 O at 2.03 to 2.38 Å (of which 3 O are now 2.58 to 2.83 Å away), and lies 0.4 Å off the site. At a charge of +1, it has 6 O at 1.99 to 2.15 Å, where Mg had 8 O at 2.03 to 2.38 Å (of which 2 O are now 2.72 to 2.80 Å away), and lies 0.3 Å off the site, and two O have formed a bond of 1.53 Å.", "At a charge of +1, DD-RSH-CAM leaves a force of 1.3 eV/Å, net of any in the perfect cell, on an atom, so that state might gain up to some tenths of an eV by relaxing. With self-interaction taken out, the study in r²SCAN traps a hole 1.34 eV from the valence-band top, at a charge of 0. Methods can differ by half an eV or more on such a carrier, even on one structure.", "No starting structure put a second hole into the first one's distortion, so a state with two may lie lower than any here, which would deepen its level or add one.", "In the study in r²SCAN, the last hole at a charge of +1 is bound hardly more deeply, if at all, than one that traps itself in the perfect crystal, which gains 0.98 eV with its self-interaction avoided. So it may belong or pass to the host, and that charge may not be stable. In our tests on nine oxides of Zn, Cd or main-group metals, DD-RSH-CAM's gap was always wider than the measured one, by 0.7 eV on average. So this gap may be too wide, and levels may lie nearer one edge or both than is given.", "The remaining notes are on the crystal's structure and ground state.", "The crystal lies 140 meV per atom above another structure of this formula, a measured one (COD 9000963) in space group C2/c."]}, "run_times": {"this_property": ["Our DFT code, r²SCAN DFPT permittivity and Born charges with their ground state (10 atoms, 120 k-points, further k-points of its own for the field's response): 8 s on 16 vCPUs (AMD EPYC).", "Our DFT code, RPA@r²SCAN dielectric matrix at one q-point with its ground state (10 atoms, 6 k-points, 816 empty bands, 150 eV screening cutoff): 11 s on 4 vCPUs (AMD EPYC).", "Our DFT code, DD-RSH-CAM single point (10 atoms, 81 k-points): 13 s on 16 vCPUs (AMD EPYC).", "Our DFT code, DD-RSH-CAM's screened stand-in single point with band energies (10 atoms, 81 k-points, bands at 4 k-points): 46 s on 16 vCPUs (AMD EPYC).", "Our DFT code, r²SCAN single point (10 atoms, 120 k-points): 8 s on 4 vCPUs (AMD EPYC).", "Our DFT code, HSE06 single point with band energies (10 atoms, 81 k-points, bands at 4 k-points): 24 s on 16 vCPUs (AMD EPYC).", "Our DFT code, r²SCAN single point with band energies (10 atoms, 300 k-points, bands at 4 k-points): 18 s on 4 vCPUs (AMD EPYC).", "Our DFT code, r²SCAN DFPT Γ-point phonons, permittivity and Born charges with their ground state (10 atoms, 120 k-points, further k-points of its own for the field's response): 12 s on 16 vCPUs (AMD EPYC).", "pydefect, finite-size charge corrections, 18 runs: 2 to 3 s each on 4 vCPUs (AMD EPYC), summing to 46 s.", "Its runs, timed or not, include those on the perfect crystal, and the semilocal search for the defect's structures."]}}